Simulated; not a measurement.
{"formula": "Ca3MgRh", "space_group": "C2/m", "property": "electric field gradients and quadrupole couplings", "method": {"name": "r²SCAN", "program": "dft", "known_error": "In our tests on 74 crystals, 83 quadrupole couplings of various elements lay typically 10% from the measured ones, and within 25% four times in five, though small ones can be far off."}, "notes": ["The gradients are for atoms at rest. Vzz is the tensor's principal value of largest size. A coupling is the size of eQVzz/h, for the isotope's tabulated quadrupole moment Q (Stone, IAEA, INDC(NDS)-0833, 2021). A site's number counts its element's sites in the structure's order."], "caution": "Some of these results are doubtful; see the notes after them.", "values": {"sites": {"Ca1": {"Vzz_1e21_V_per_m2": 2.26, "asymmetry": 0.67, "isotope": "43Ca", "quadrupole_coupling_size_MHz": 2.23, "highest_NQR_line_MHz": 0.455}, "Ca2": {"Vzz_1e21_V_per_m2": -2.48, "asymmetry": 0.04, "isotope": "43Ca", "quadrupole_coupling_size_MHz": 2.45, "highest_NQR_line_MHz": 0.524}, "Ca3": {"Vzz_1e21_V_per_m2": 2.03, "asymmetry": 0.24, "isotope": "43Ca", "quadrupole_coupling_size_MHz": 2.0, "highest_NQR_line_MHz": 0.427}, "Mg": {"Vzz_1e21_V_per_m2": -1.65, "asymmetry": 0.31, "Vzz_axis": "towards a neighbouring Rh", "isotope": "25Mg", "quadrupole_coupling_size_MHz": 7.95, "highest_NQR_line_MHz": 2.34}, "Rh": {"Vzz_1e21_V_per_m2": -4.19, "asymmetry": 0.92}}}, "structure": {"cell": {"a": 12.653, "b": 5.188, "c": 8.836, "beta": 95.22}, "sites": [["Ca", "4i", 0.1121, 0, 0.3627], ["Ca", "4i", 0.1517, 0, 0.9132], ["Ca", "4i", 0.366, 0, 0.3664], ["Mg", "4i", 0.4211, 0, 0.8624], ["Rh", "4i", 0.2635, 0, 0.6452]], "relaxed_in": "r²SCAN", "starting_structure": "a calculated one from the Alexandria database"}, "ground_state": {"method": "r²SCAN", "program": "dft", "energy_above_hull_meV_per_atom": 77, "magnetic_order": "none"}, "notes_on_the_results": {"notes": ["At Ca1, Ca2, Ca3 and Rh, a coarser mesh of k-points may change the gradient by up to a quarter, or by 0.04 × 10²¹ V/m² where it is small.", "Where the asymmetry is near 1, Vzz's sign and axis say little."]}, "run_times": {"this_property": ["r²SCAN single point with electric field gradients, 2 runs (10 atoms): 19 s (750 k-points) and 33 s (1,470 k-points) on 16 vCPUs (AMD EPYC)."]}}